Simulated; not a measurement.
{"formula": "Ba2Ca2Bi2Se", "space_group": "I4/mmm", "property": "infrared spectrum", "method": {"name": "r²SCAN+rVV10, from the harmonic vibrations at Γ and the Born charges, with the response to a field in r²SCAN", "program": "dft", "known_error": "In our tests of r²SCAN on 200 measured infrared and Raman lines of 41 crystals, half of the frequencies were within 1.6% and nine in ten within 7%, soft ones worst, but no intensity was compared with a measurement."}, "notes": ["By symmetry, the optical modes are 2A1g + 2Eg, seen in Raman spectra alone; 3A2u + 4Eu, seen in infrared spectra alone; and B2u, seen in neither.", "Only a few kinds of bond are examined in naming a mode's motion, so it may also stretch others.", "The lines are at their harmonic, transverse frequencies. Stability away from Γ wasn't calculated. Intensities are areas, averaged over directions and for a mole of the formula as it's written. A relative one has the largest as 100, and is null where symmetry forbids the line. Brackets give the direction of the field that is absorbed. Only the main shares of the kinetic energy are given.", "The remaining notes are on the crystal's structure and ground state.", "The ground state's two gaps alone don't show whether spin–orbit coupling has inverted the bands.", "Without spin–orbit coupling, the gap in r²SCAN+rVV10 of a compound of Pb, Bi or Po can be far wider than the real one, as it is in PbTe and Bi₂Te₃.", "With spin–orbit coupling a gap in r²SCAN+rVV10 is usually too narrow, unless the bands are inverted, so it needn't be nearer the real one than the gap without."], "caution": "Some of these results are doubtful; see the notes after them.", "structure": {"cell": {"a": 5.377, "c": 18.264}, "sites": [["Ba", "4e", 0, 0, 0.1759], ["Ca", "4c", 0, 0.5, 0], ["Bi", "4e", 0, 0, 0.3734], ["Se", "2a", 0, 0, 0]], "relaxed_in": "r²SCAN+rVV10", "starting_structure": "a calculated one from the Alexandria database"}, "values": {"infrared_active_lines": 7, "strongest_line_cm-1": 71, "its_intensity_km_per_mol": 436, "total_intensity_km_per_mol": 1812, "highest_polar_longitudinal_frequency_cm-1": 342, "lines": [{"frequency_cm-1": 38, "symmetry": "Eu (⊥ c)", "relative_intensity": 65, "raman_active": false, "kinetic_energy": "Ba 67%, Bi 28%"}, {"frequency_cm-1": 44, "symmetry": "Eg", "relative_intensity": null, "raman_active": true, "kinetic_energy": "Bi 90%"}, {"frequency_cm-1": 57, "symmetry": "Eg", "relative_intensity": null, "raman_active": true, "kinetic_energy": "Ba 90%"}, {"frequency_cm-1": 71, "symmetry": "Eu (⊥ c)", "relative_intensity": 100, "raman_active": false, "kinetic_energy": "Ca 67%, Bi 20%"}, {"frequency_cm-1": 74, "symmetry": "A1g", "relative_intensity": null, "raman_active": true, "kinetic_energy": "Bi 100%"}, {"frequency_cm-1": 77, "symmetry": "B2u", "relative_intensity": null, "raman_active": false, "kinetic_energy": "Ca 100%"}, {"frequency_cm-1": 80, "symmetry": "A2u (∥ c)", "relative_intensity": 43, "raman_active": false, "kinetic_energy": "Bi 51%, Ba 34%"}, {"frequency_cm-1": 98, "symmetry": "Eu (⊥ c)", "relative_intensity": 55, "raman_active": false, "kinetic_energy": "Se 49%, Ca 47%"}, {"frequency_cm-1": 101, "symmetry": "A1g", "relative_intensity": null, "raman_active": true, "kinetic_energy": "Ba 100%"}, {"frequency_cm-1": 121, "symmetry": "A2u (∥ c)", "relative_intensity": 63, "raman_active": false, "kinetic_energy": "Se 62%, Ca 37%"}, {"frequency_cm-1": 143, "symmetry": "A2u (∥ c)", "relative_intensity": 0, "raman_active": false, "kinetic_energy": "Ca 46%, Ba 33%, Se 21%"}, {"frequency_cm-1": 336, "symmetry": "Eu (⊥ c)", "relative_intensity": 89, "raman_active": false, "kinetic_energy": "Ca 72%, Se 28%", "motion": "stretches Ca–Se"}]}, "ground_state": {"method": "r²SCAN+rVV10", "program": "dft", "energy_above_hull_meV_per_atom": 34, "magnetic_order": "none"}, "notes_on_the_results": {"notes": ["The second strongest line, at 336 cm⁻¹, is 89% as strong as the strongest, so a small error could make them change places.", "The Born charges, as means over directions and each element's atoms, are 2.62 for Ba, 2.35 for Ca, −3.45 for Bi and −3.06 for Se. A line's dipole needn't follow from the mean Born charges, since their principal values run from 1.95 to 2.95 for Ca.", "Spin–orbit coupling more than halves the gap in r²SCAN+rVV10, so these values, which leave it out, may be far off."]}, "run_times": {"this_property": ["r²SCAN+rVV10 finite-difference Γ-point phonons with their ground state, 2 runs (7 atoms): 33 s (147 k-points) and 81 s (576 k-points) on 16 vCPUs (AMD EPYC).", "r²SCAN DFPT permittivity and Born charges with their ground state (7 atoms, 147 k-points, 588-point k-mesh for the density and further k-points of its own for the field's response): 53 s on 16 vCPUs (Intel Xeon).", "Together these used 45 vCPU-minutes."]}}